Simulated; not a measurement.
{"capacitor": "A film of tetragonal (P4mm) BaTiO₃ (001), 17 cation planes thick, ending in BaO, at the polar bulk's lattice, between Ru-ended RuAl(001) electrodes", "model": "It's a periodic stack at 0 K, which starts as one domain with abrupt, coherent interfaces, though the search may move their outermost anions. One slab of the electrode joins the film's top to the next image's bottom, which shorts the capacitor. The cell's area is 15.7 Å², each plane has 1 of the film's cations, and the electrodes are strained onto it. All but three planes at each face of the film move sideways as one, so in its middle the octahedra can't tilt, nor the film polarise in its plane. Each electrode is centred on the fourfold axis of a simple perovskite's cell, and the stack is held to whatever symmetry it has.", "method": "Plane-wave PAW DFT in VASP 6.6.1 at 520 eV, with 6 irreducible k-points, Gaussian smearing of 0.15 eV and no spin. For each face the learned potential PET-MAD proposed structures, from the registries that keep a simple perovskite's fourfold axis, at one orientation of the electrode. The whole stack's atoms and its third cell vector were then relaxed in r²SCAN+rVV10, with PET-MAD proposing the steps. Every other method is a single point on that structure. A barrier is the distance from the Fermi level to the film's band edge, extrapolated to its outermost cations along the straight line of the electrostatic potential at its middle's atoms, whose slope is the field. In a polar (001) fluorite that line is fitted with a tail from each face, which falls to 31% a plane, so its field is the one that the middle would have without the faces' distortions. r²SCAN+rVV10's edges are those of a crystal that repeats the film's middle, on a Γ-centred mesh and without spin–orbit coupling. Each other method's edges are those, moved by its difference from r²SCAN+rVV10 in the bulk. r²SCAN+rVV10, PBEsol, LDA and RPBE, whose gaps are too small, are each self-consistent in the whole stack, as is TASK, whose gap is wider. The values with HSE06's edges keep r²SCAN+rVV10's potential and Fermi level in the stack. Here HSE06 is also self-consistent in the whole stack, electrode included, on a coarser mesh of 3 irreducible k-points, of 4×4, with its exact exchange on 2×2. Its difference from r²SCAN+rVV10 on that mesh is added to r²SCAN+rVV10's values on the usual one. A hybrid isn't reliable in metals, so neither HSE06 value is a reference for the other. As a second code, Quantum ESPRESSO 7.5 repeats PBEsol on the same structure and k-points, with PseudoDojo's norm-conserving pseudopotentials at 84 Ry.", "known_errors": "These ideal interfaces miss our marks against measured ones, which are rough, oxidised and full of defects. Our 52 barriers with HSE06's edges are a mean of 0.6 eV (28%) off, counting three that we couldn't calculate as wholly wrong, and their changes between electrodes 0.47 eV (94%), with 71% of signs right. In GaN the Fermi level always came out too near the valence band, by up to 1.2 eV. In our own tests, HSE06 in the whole stack differed from its edges alone by a mean of 0.15 eV, and by up to 0.7 (25%). An electrode twice as thick moved two stacks' barriers by up to 0.07 eV (3%), and Quantum ESPRESSO matched VASP's PBEsol barriers to a mean of 0.01 eV (under 1%). Faces of nearly the same energy can have very different barriers, and the search can miss a lower one. Between HfO₂, Hf₀.₅Zr₀.₅O₂ and ZrO₂ on one electrode, beyond the usual shift between those films, 30% of the barriers differed by over 0.25 eV (14% of their mean), and the worst by 2.5 eV, which can reverse the change on switching. So such a difference may come from the face that was found, and not from the film or electrode.", "numerical_checks": "The relaxation took 10 DFT points, and left a largest force of 0.041 eV/Å. A single point with spin gave no converged result. A finer k-mesh moves PBEsol's barriers by up to 0.073 eV (4.0% of its gap), and the voltage across the film from -0.180 to -0.171 V (by 5%).", "doubts": ["The electrode is strained by up to 5.9%.", "Some of these results are doubtful; see the notes after them."], "the_film's_bulk": {"lattice": "stress-free", "atoms_in_its_cell": 5, "that_cell's_r²SCAN+rVV10_edges_A": [3.965, 3.965, 4.061], "angles_deg": [90.0, 90.0, 90.0], "gaps_eV": {"r²SCAN+rVV10": 2.23, "PBEsol": 1.83, "LDA": 1.78, "RPBE": 1.91, "TASK": 2.62, "HSE06": 3.33}, "the_polar_phase's_r²SCAN+rVV10_polarisation_across_the_film_uC_per_cm2": 34.4, "its_PBEsol_optical_permittivity": 5.65}, "the_electrodes": {"crystal": "CsCl-type RuAl", "face": "Ru-ended RuAl(001)", "r²SCAN+rVV10_bulk_a_b_c_A": [2.981, 2.981, 2.981], "principal_strains_to_fit_the_film_percent": [-5.9, -5.9], "atomic_planes": 7, "atoms_in_its_first_plane": {"Ru": 2}}, "outcome_polarised_upwards": "It stays polar, with 91% of the bulk's polarisation across its middle.", "upward_field_in_the_film_MV_per_cm": {"HSE06 in the whole stack": -1.9}, "barriers_on_the_coarser_mesh_eV": {"r²SCAN+rVV10": {"for_electrons": [0.04, -0.42]}, "HSE06": {"for_electrons": [0.39, -0.48]}}, "notes_on_the_results": {"doubts": ["In this stack, in r²SCAN+rVV10 a band edge at a face is past the Fermi level, so carriers have spilled into the film and fill its middle. ", "In this stack, the bottom face's electron barrier hardly rises from PBEsol to r²SCAN+rVV10, though the gap does, so electrons in the film probably pin it, and its value with HSE06's edges may be too high.", "The coarser k-mesh moves r²SCAN+rVV10's barriers by up to 0.23 eV (10% of its gap), so HSE06's difference from it there may not carry over to the usual one.", "The whole stack's exact exchange is on a halved mesh. "]}, "run_times": ["search for an interface's structure with the learned potential PET-MAD, 2 runs (31 atoms): 26 to 32 s each on 8 vCPUs (Intel Xeon).", "first relaxation of a capacitor with the learned potential PET-MAD (56 atoms): 14 s on 8 vCPUs (Intel Xeon).", "PBEsol single points of a capacitor, and of a crystal that repeats its film's middle, in Quantum ESPRESSO (56 atoms): 790 s on 32 vCPUs (AMD EPYC)."]}